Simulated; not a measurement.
{"formula": "TbNi9In2", "space_group": "P4/mbm", "property": "orbital make-up of the electronic states", "method": {"name": "r²SCAN, with Löwdin's projections of the states", "program": "our DFT code", "known_error": "In our tests on 61 crystals, our DFT code and VASP agreed within 0.05 eV on a centre and 1 point on a share nine times in ten, but another choice of orbitals often changes a share by 10 to 60% of itself, and typically moves a centre by 0.1 eV, or by 0.3 for an early metal's d and 0.7 for a metal's p."}, "notes": ["Our DFT code projects the states on free atoms' orbitals, made orthogonal by Löwdin's method, and our own script averages over energy, so counts and shares are approximate.", "A shell's centre is the mean energy of the middle 80% of its filled states, over all its element's atoms, and its marks are the means around their 10% and 90% points. Its count includes its share of the bonds, so a formally empty shell has one too.", "Energies are from the Fermi level, and states are counted down to −12 eV, or −17 for Tb 5d, In 5s and In 5p. A shell may have gaps between its marks, so its centre is a mean and needn't be a level. Weight in a distant band can pull a mark far out, and the centre too.", "Densities of states are of both spins, and are converged to about 5%, except beside narrow peaks and in dips. Those at the Fermi level are averaged over about 0.1 eV, so beside a steep edge they take in its tail.", "The rest of the states lies in shells that aren't named, such as most elements' outer s, or in no orbital, as between the atoms. Most metals' empty p shells aren't projected on, so their neighbours' counts and shares take in part of that weight.", "The d shell of Tb is wide enough to take in part of the neighbours' states, so its weight in the filled states and at the Fermi level can be too high.", "These states are calculated without spin–orbit coupling, which would split In 5p.", "The remaining notes are on the crystal's structure and ground state.", "Tb is calculated as trivalent, with its 4f electrons held in the core, so their moment and levels are left out. Its PAW file is pslibrary's, regenerated with an added f projector that was set by agreement with VASP.", "r²SCAN can give a metal moments that are too large, or that the real one lacks, and can choose the wrong order."], "structure": {"cell": {"a": 8.144, "c": 4.843}, "sites": [["Tb", "2a", 0, 0, 0], ["Ni", "2c", 0, 0.5, 0.5], ["Ni", "8j", 0.0645, 0.2064, 0.5], ["Ni", "8k", 0.1762, 0.6762, 0.2521], ["In", "4g", 0.3753, 0.8753, 0]], "relaxed_in": "r²SCAN", "starting_structure": "a calculated one from the Materials Project"}, "values": {"filled_shells": {"Tb 5d": {"electrons_per_atom": 2.4, "centre_eV": -2.83, "lower_mark_eV": -5.8, "upper_mark_eV": -0.8}, "Ni 3d": {"electrons_per_atom": 8.8, "centre_eV": -2.11, "lower_mark_eV": -3.8, "upper_mark_eV": -0.7}, "In 5s": {"electrons_per_atom": 1.2, "centre_eV": -6.8, "lower_mark_eV": -9.2, "upper_mark_eV": -2.4}, "In 5p": {"electrons_per_atom": 2.5, "centre_eV": -3.98, "lower_mark_eV": -7.1, "upper_mark_eV": -1.2}}, "states_at_the_fermi_level_per_eV_per_atom": 0.77, "mean_states_per_eV_per_atom_in_ranges_from_the_fermi_level": {"−1.5 to 0 eV": 1.62, "−0.3 to 0 eV": 0.75, "0 to 0.3 eV": 0.96, "0 to 1.5 eV": 0.61}, "shares_at_the_fermi_level_percent": {"Ni 3d": 80, "In 5p": 5, "Tb 5d": 3, "In 5s": 1, "the rest": 10}, "states_at_the_fermi_level_per_eV_per_atom_of_its_element": {"Tb 5d": 0.31, "Ni 3d": 0.81, "In 5s": 0.06, "In 5p": 0.25}}, "ground_state": {"method": "r²SCAN", "program": "our DFT code", "energy_above_hull_meV_per_atom": 6, "magnetic_order_without_4f_moments": "antiferromagnetic"}, "notes_on_the_results": {"notes": ["Within 1.5 eV of the Fermi level the density of states, per eV and atom and averaged over about 0.1 eV, is highest (2.42) at −1.10 eV. Within 1.5 eV of the Fermi level it is lowest (0.29) at the upper end of that range."]}, "run_times": {"this_property": ["Our DFT code, r²SCAN single point with density of states (48 atoms, 100 k-points, 448-point k-mesh for the density of states, spin-polarised): 15 min on 16 vCPUs (Intel Xeon)."]}}